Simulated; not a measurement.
{"material": "HfO2 with Ga on 12.5% of the cation sites and Ta on 12.5% of the cation sites, stress-free", "wanted": "its permittivity, stiffness and piezoelectric constants", "series": ["Fluorite oxides with 4 Ga on cation sites and 4 Ta on cation sites, in a cell of 32 formula units, stress-free: the host changes", "HfO2 with 4 X on cation sites and 4 Ta on cation sites, in a cell of 32 formula units, stress-free: the element X changes", "HfO2 with n Ga on cation sites and n Ta on cation sites, in a cell of 32 formula units, stress-free: the number n changes"], "method": "Plane-wave PAW DFT in our DFT code, at 0 K, in a neutral periodic cell of 32 formula units, Hf24Ga4Ta4O64, with a smooth cutoff centred at 570 eV (510 in HSE06). Structures were searched with the learned potential PET-MAD, and relaxed on the forces of r²SCAN+rVV10. The cations are in one fixed quasi-random arrangement. The search for the tetragonal phase leans against forms in which Hf and Zr lose their eighth bond, so such a form can lie lower. The cell's edges are relaxed and its angles held, but for the monoclinic one. Values in r²SCAN, PBEsol, LDA and HSE06 are each relaxed again in that functional, on its own lattice. Gaps are between the last filled and the first empty level on four k-points that include Γ, after a search for lower electronic states. Optical permittivities and Born charges are by perturbation theory, on k-points that our DFT code refines. The ions' harmonic response, the stiffness and the Berry phases are by finite differences on the k-point (¼, ¼, ¼), and in HSE06 on those four points.", "definitions": "Permittivities are relative and at fixed strain, stiffnesses are at fixed field, and piezoelectric constants are the proper ones. All are those of one domain, with no part from moving walls, hopping defects or a change of phase. Axes 1, 2 and 3 are x, y and z, which lie along or near each cell's a, b and c. In the polar phase a is the long axis, and c points along the polarisation as counted from the fluorite structure. The tetragonal phase has a cell like the fluorite's, and its fourfold axis is that of its largest shift, which is usually a. d33f is along c, with the plane across it clamped. A mean is a third of the trace. The effective polar frequency is that at which one vibration with all the Born charges' strength would give the ions' part of the permittivity. The shifts are means along axis 3, for a field or a strain along it, and linearity is tested only there. Coordinations are Hoppe's effective ones.", "known_errors": ["Mean errors of r²SCAN+rVV10 against measurements at room temperature, with marks that were set beforehand: monoclinic and polar fluorites' static permittivity, 17% on 4 values (mark 25%); bulk yttria-stabilised zirconia's static permittivity, 21% on 4 values (mark 20%) and 44% on 1 change with doping, which misses; doped tetragonal and cubic films' static permittivity, 41% on 6 values (mark 25%), which misses; yttria-stabilised zirconia's optical permittivity, 9% on 1 value (mark 10%).", "For HfO2 and its alloys alone, the sizes were off by these amounts: static permittivity −31 to +145% (8 values).", "For ZrO2 and its alloys alone, the sizes were off by these amounts: static permittivity −11 to +27% (6 values); optical permittivity +9% (1 value).", "Laboratories differ by up to about half on these permittivities. Stiffnesses, piezoelectric constants, strained films and uncompensated vacancies weren't checked against measurements.", "Against denser k-meshes, in one or two doped cells, the semilocal permittivities, stiffnesses and e33 moved by 0.2% at most, and the shears' e by under 2%, but the one k-point splits tetragonal HfO2's two equal principal values by up to 6%.", "In 16 polar cells VASP, along our DFT code's patterns of shifts, differed on average by 2.9% in the ions' part of ε33, 3.7% in e33 and 0.6% in C33.", "In 3 doped hafnias, the standard deviation between two or three quasi-random arrangements was 0 to 2% in the monoclinic phase's mean static permittivity, 1 to 5% in the polar one's, 18 to 39% in the tetragonal one's and 7 to 43% in e33.", "In 5 doped zirconias, the standard deviation between two or three quasi-random arrangements was 0 to 1% in the monoclinic phase's mean static permittivity, 1 to 10% in the polar one's, 2 to 7% in the tetragonal one's and 3 to 32% in e33."], "doubts": ["Some of these results are doubtful; see the notes after them."], "phases": {"polar orthorhombic (Pca2₁)": {"mean_static_permittivity": {"r²SCAN+rVV10": 23.6, "r²SCAN": 31.6, "PBEsol": 25.0, "LDA": 23.1}, "static_permittivity_11_22_33": {"r²SCAN+rVV10": [19.2, 26.2, 25.5], "r²SCAN": [18.5, 35.0, 41.3], "PBEsol": [20.5, 28.1, 26.4], "LDA": [19.6, 25.8, 24.0]}, "mean_optical_permittivity": {"r²SCAN+rVV10": 4.8, "r²SCAN": 4.7, "PBEsol": 5.23, "LDA": 5.26}, "e33_C_per_m2": {"r²SCAN+rVV10": -1.84, "r²SCAN": -3.88, "PBEsol": -1.72, "LDA": -1.71}, "e31_C_per_m2": {"r²SCAN+rVV10": -3.34, "r²SCAN": -6.24, "PBEsol": -3.13, "LDA": -2.48}, "e32_C_per_m2": {"r²SCAN+rVV10": -2.02, "r²SCAN": -3.66, "PBEsol": -1.9, "LDA": -1.74}, "e15_C_per_m2": {"r²SCAN+rVV10": -0.54, "r²SCAN": -0.84, "PBEsol": -0.53, "LDA": -0.38}, "e24_C_per_m2": {"r²SCAN+rVV10": 0.74, "r²SCAN": 0.3, "PBEsol": 0.79, "LDA": 0.84}, "d33_pm_per_V": {"r²SCAN+rVV10": -2.1, "r²SCAN": -17.0, "PBEsol": -1.9, "LDA": -2.2}, "d31_pm_per_V": {"r²SCAN+rVV10": -11.4, "r²SCAN": -81.5, "PBEsol": -10.6, "LDA": -6.2}, "d32_pm_per_V": {"r²SCAN+rVV10": -1.9, "r²SCAN": 1.8, "PBEsol": -1.8, "LDA": -1.8}, "d15_pm_per_V": {"r²SCAN+rVV10": -7.7, "r²SCAN": -40.8, "PBEsol": -8.0, "LDA": -4.8}, "d24_pm_per_V": {"r²SCAN+rVV10": 9.1, "r²SCAN": 3.8, "PBEsol": 10.6, "LDA": 10.7}, "d33f_pm_per_V": {"r²SCAN+rVV10": -4.73, "r²SCAN": -11.88, "PBEsol": -4.63, "LDA": -4.34}, "C11_C22_C33_GPa": {"r²SCAN+rVV10": [268, 375, 392], "r²SCAN": [84, 337, 333], "PBEsol": [268, 359, 374], "LDA": [332, 381, 393]}, "C23_C13_C12_GPa": {"r²SCAN+rVV10": [127, 71, 94], "r²SCAN": [101, -17, 38], "PBEsol": [124, 76, 97], "LDA": [134, 99, 124]}, "C44_C55_C66_GPa": {"r²SCAN+rVV10": [82, 71, 110], "r²SCAN": [75, 22, 77], "PBEsol": [75, 66, 104], "LDA": [80, 79, 117]}, "Hill_bulk_and_shear_moduli_GPa": {"r²SCAN+rVV10": [175, 99], "r²SCAN": [85, 63], "PBEsol": [174, 93], "LDA": [201, 103]}, "gap_eV": {"r²SCAN+rVV10": 4.07, "r²SCAN": 4.26, "PBEsol": 3.57, "LDA": 3.54}, "lattice_constants_A": {"r²SCAN+rVV10": [5.25, 4.961, 5.01], "r²SCAN": [5.339, 4.975, 5.036], "PBEsol": [5.246, 4.964, 5.01], "LDA": [5.187, 4.925, 4.966]}, "no_value": {"HSE06": "It relaxed to a structure nearer to the Pbcn phase. It ended 0.09 Å rms from the pure Pbcn phase, with 0 atoms over 0.7 Å from its sites, and 0% of the way to the monoclinic phase."}, "what_explains_them_in_r²SCAN+rVV10": {"volume_per_cation_site_A3": 32.62, "density_g_per_cm3": 10.039, "by_element": {"Ga": {"coordination": 5.4, "bond_A": 2.008, "bader_charge_e": 2.02, "mean_born_charge_e": 3.59, "shift_against_O_pm_per_MV_per_cm": 0.7, "shift_against_O_pm_per_percent_of_strain": -0.96}, "Hf": {"coordination": 6.5, "bond_A": 2.116, "bader_charge_e": 2.73, "mean_born_charge_e": 5.22, "shift_against_O_pm_per_MV_per_cm": 0.9, "shift_against_O_pm_per_percent_of_strain": -1.34}, "Ta": {"coordination": 6.4, "bond_A": 2.032, "bader_charge_e": 3.04, "mean_born_charge_e": 6.15, "shift_against_O_pm_per_MV_per_cm": 0.7, "shift_against_O_pm_per_percent_of_strain": -0.91}, "O": {"coordination": 3.2, "bond_A": 2.092, "bader_charge_e": -1.34, "mean_born_charge_e": -2.57}}, "largest_shear_stress_that_the_held_shape_leaves_GPa": 1.2, "anions'_mean_polar_shift_A": 0.237, "effective_polar_frequency_per_cm": 292, "ions'_part_of_the_permittivity_33": {"linear": 20.7, "between fields of ±1 MV/cm": 20.8}, "with_the_ions_clamped": {"e33_C_per_m2": 0.58, "C33_GPa": 466}, "ions'_part_of_e33_C_per_m2": {"linear": -2.41, "between strains of ±0.5%": -2.42}}}, "tetragonal (P4₂/nmc)": {"mean_static_permittivity": {"r²SCAN+rVV10": 80.5, "r²SCAN": 40.0, "PBEsol": 55.2, "LDA": 35.4, "HSE06": 35.9}, "static_permittivity's_principal_values": {"r²SCAN+rVV10": [17.6, 51.0, 173.0], "r²SCAN": [17.5, 45.8, 56.6], "PBEsol": [19.0, 59.7, 86.8], "LDA": [18.3, 36.3, 51.7], "HSE06": [17.3, 39.8, 50.6]}, "mean_optical_permittivity": {"r²SCAN+rVV10": 4.73, "r²SCAN": 4.69, "PBEsol": 5.15, "LDA": 5.21, "HSE06": 4.39}, "gap_eV": {"r²SCAN+rVV10": 4.29, "r²SCAN": 4.39, "PBEsol": 3.77, "LDA": 3.71, "HSE06": 5.64}, "lattice_constants_A": {"r²SCAN+rVV10": [5.267, 5.011, 5.008], "r²SCAN": [5.309, 5.027, 5.015], "PBEsol": [5.261, 5.014, 5.01], "LDA": [5.143, 4.989, 4.963], "HSE06": [5.317, 5.033, 5.011]}, "share_of_Hf_and_Zr_with_eight_bonds_of_those_that_vacancies_allow": {"r²SCAN+rVV10": 0.46, "r²SCAN": 0.38, "PBEsol": 0.46, "LDA": 0.42, "HSE06": 0.29}, "no_value": {"r²SCAN+rVV10": "It's unstable against some strain, so nothing that rests on its stiffness is given."}, "what_explains_them_in_r²SCAN+rVV10": {"volume_per_cation_site_A3": 33.04, "density_g_per_cm3": 9.91, "by_element": {"Ga": {"coordination": 4.5, "bond_A": 1.913, "bader_charge_e": 2.02, "mean_born_charge_e": 3.47, "shift_against_O_pm_per_MV_per_cm": 3.07}, "Hf": {"coordination": 6.2, "bond_A": 2.111, "bader_charge_e": 2.73, "mean_born_charge_e": 5.23, "shift_against_O_pm_per_MV_per_cm": 9.33}, "Ta": {"coordination": 5.6, "bond_A": 1.987, "bader_charge_e": 3.03, "mean_born_charge_e": 6.22, "shift_against_O_pm_per_MV_per_cm": 3.14}, "O": {"coordination": 2.9, "bond_A": 2.068, "bader_charge_e": -1.34, "mean_born_charge_e": -2.57}}, "largest_shear_stress_that_the_held_shape_leaves_GPa": 0.6, "anions'_mean_tetragonal_shift_along_a_b_c_A": [0.39, 0.01, 0.01], "effective_polar_frequency_per_cm": 145, "ions'_part_of_the_permittivity_33": {"linear": 167.5, "between fields of ±1 MV/cm": 166.6}}}, "monoclinic (P2₁/c)": {"mean_static_permittivity": {"r²SCAN+rVV10": 18.9, "r²SCAN": 19.4, "PBEsol": 20.0, "LDA": 19.0, "HSE06": 18.7}, "static_permittivity's_principal_values": {"r²SCAN+rVV10": [15.8, 19.6, 21.3], "r²SCAN": [16.3, 20.0, 21.9], "PBEsol": [16.8, 20.7, 22.6], "LDA": [15.9, 19.7, 21.4], "HSE06": [16.0, 19.2, 21.0]}, "mean_optical_permittivity": {"r²SCAN+rVV10": 4.67, "r²SCAN": 4.64, "PBEsol": 5.08, "LDA": 5.1, "HSE06": 4.35}, "Hill_bulk_and_shear_moduli_GPa": {"r²SCAN+rVV10": [209, 92]}, "gap_eV": {"r²SCAN+rVV10": 3.85, "r²SCAN": 3.9, "PBEsol": 3.3, "LDA": 3.26, "HSE06": 5.07}, "lattice_constants_A": {"r²SCAN+rVV10": [5.278, 5.054, 5.09], "r²SCAN": [5.303, 5.071, 5.093], "PBEsol": [5.274, 5.056, 5.097], "LDA": [5.217, 5.01, 5.063], "HSE06": [5.304, 5.08, 5.091]}, "what_explains_them_in_r²SCAN+rVV10": {"angles_deg": [90.0, 90.0, 98.6], "volume_per_cation_site_A3": 33.56, "density_g_per_cm3": 9.757, "by_element": {"Ga": {"coordination": 5.3, "bond_A": 1.991, "bader_charge_e": 2.03, "mean_born_charge_e": 3.6, "shift_against_O_pm_per_MV_per_cm": 0.85}, "Hf": {"coordination": 6.6, "bond_A": 2.116, "bader_charge_e": 2.72, "mean_born_charge_e": 5.16, "shift_against_O_pm_per_MV_per_cm": 0.53}, "Ta": {"coordination": 6.4, "bond_A": 2.031, "bader_charge_e": 3.04, "mean_born_charge_e": 6.14, "shift_against_O_pm_per_MV_per_cm": 0.49}, "O": {"coordination": 3.3, "bond_A": 2.093, "bader_charge_e": -1.34, "mean_born_charge_e": -2.54}}, "largest_shear_stress_that_the_held_shape_leaves_GPa": 0.9, "effective_polar_frequency_per_cm": 333, "ions'_part_of_the_permittivity_33": {"linear": 14.8, "between fields of ±1 MV/cm": 14.8}}}}, "changes": {"from": "HfO2, stress-free", "the polar phase's mean static permittivity": {"r²SCAN+rVV10": 2.7, "r²SCAN": 10.0, "PBEsol": 2.7, "LDA": 2.0, "methods_agree_on_the_sign": "yes"}, "the polar phase's e33, in C/m²": {"r²SCAN+rVV10": -0.44, "r²SCAN": -2.61, "PBEsol": -0.38, "LDA": -0.24, "methods_agree_on_the_sign": "yes"}, "the polar phase's d33 with its plane clamped, in pm/V": {"r²SCAN+rVV10": -1.31, "r²SCAN": -8.78, "PBEsol": -1.21, "LDA": -0.7, "methods_agree_on_the_sign": "yes"}, "the tetragonal phase's mean static permittivity": {"r²SCAN+rVV10": 0.9, "r²SCAN": -82.1, "PBEsol": -30.2, "LDA": -20.8, "HSE06": -45.4, "methods_agree_on_the_sign": "no"}, "the monoclinic phase's mean static permittivity": {"r²SCAN+rVV10": 1.6, "r²SCAN": 1.8, "PBEsol": 1.8, "LDA": 1.5, "HSE06": 1.7, "methods_agree_on_the_sign": "yes"}}, "r²SCAN+rVV10_structure_of_the_polar_phase": {"cell_A": [[10.499, 0.0, 0.0], [0.0, 9.921, 0.0], [0.0, 0.0, 10.021]], "fractional_positions": {"Ga": "0.9736 0.0027 0.9894; 0.5193 0.7411 0.7335; 0.4703 0.5047 0.4933; 0.2216 0.2398 0.9920", "Hf": "0.9838 0.9903 0.5026; 0.0110 0.7635 0.7544; 0.0159 0.7655 0.2475; 0.9879 0.4919 0.9977; 0.9898 0.4932 0.4986; 0.0172 0.2551 0.7524; 0.0219 0.2503 0.2435; 0.7583 0.9880 0.7501; 0.7694 0.9928 0.2472; 0.7308 0.7597 0.9975; 0.7320 0.7536 0.4995; 0.7724 0.4959 0.2499; 0.7329 0.2574 0.0069; 0.7378 0.2589 0.5009; 0.4851 0.9942 0.9938; 0.4862 0.9857 0.5103; 0.5158 0.7597 0.2527; 0.4851 0.4945 0.0015; 0.5168 0.2606 0.7507; 0.2639 0.9914 0.7569; 0.2703 0.9970 0.2470; 0.2338 0.7617 0.0055; 0.2359 0.7596 0.5066; 0.2377 0.2562 0.5040", "Ta": "0.7690 0.4898 0.7506; 0.5177 0.2637 0.2591; 0.2697 0.4930 0.7547; 0.2669 0.4883 0.2499", "O": "0.8539 0.8512 0.8684; 0.8835 0.8527 0.6230; 0.8640 0.8553 0.3731; 0.8930 0.8641 0.1187; 0.9312 0.5876 0.8183; 0.8163 0.5860 0.5793; 0.9346 0.5959 0.3254; 0.8184 0.5926 0.0708; 0.8581 0.3576 0.8725; 0.8949 0.3588 0.6258; 0.8648 0.3590 0.3757; 0.8941 0.3592 0.1241; 0.9279 0.0896 0.8197; 0.8163 0.0902 0.5739; 0.9324 0.0925 0.3267; 0.8203 0.0948 0.0738; 0.5998 0.8732 0.8674; 0.6344 0.8866 0.6219; 0.6153 0.8986 0.3735; 0.6391 0.8969 0.1209; 0.6833 0.6420 0.8184; 0.5651 0.6483 0.5669; 0.6823 0.6589 0.3206; 0.5669 0.6584 0.0753; 0.6141 0.3937 0.8814; 0.6563 0.3815 0.6424; 0.5989 0.3914 0.3912; 0.6414 0.3929 0.1361; 0.6740 0.1475 0.8390; 0.5712 0.1557 0.5777; 0.6838 0.1685 0.3168; 0.5646 0.1641 0.0862; 0.3488 0.8705 0.8891; 0.3874 0.8479 0.6373; 0.3662 0.8610 0.3799; 0.3939 0.8628 0.1284; 0.4274 0.5962 0.8216; 0.3128 0.5882 0.5806; 0.4260 0.5918 0.3239; 0.3156 0.5906 0.0828; 0.3550 0.3615 0.8819; 0.3936 0.3656 0.6266; 0.3579 0.3584 0.3728; 0.4054 0.3702 0.1424; 0.4313 0.0946 0.8196; 0.3197 0.0879 0.5739; 0.4386 0.1052 0.3286; 0.3198 0.1028 0.0736; 0.1003 0.8923 0.8901; 0.1337 0.8943 0.6333; 0.1149 0.8897 0.3828; 0.1504 0.8816 0.1404; 0.1833 0.6530 0.8191; 0.0663 0.6619 0.5722; 0.1872 0.6477 0.3225; 0.0678 0.6537 0.0739; 0.1147 0.3995 0.8706; 0.1456 0.3976 0.6281; 0.1180 0.3963 0.3699; 0.1562 0.3805 0.1232; 0.1824 0.1615 0.8212; 0.0687 0.1612 0.5726; 0.1832 0.1564 0.3287; 0.0670 0.1476 0.0695"}}, "notes_on_the_results": {"doubts": ["In r²SCAN the polar cell lies 30% of the way from the pure phase to the tetragonal phase, so its piezoelectric constants can be far from an undistorted one's.", "The polar phase's softest strain has a modulus of 70 GPa in r²SCAN+rVV10, 21 GPa in r²SCAN, 65 GPa in PBEsol and 75 GPa in LDA, so the constants d that involve it are uncertain.", "The methods disagree widely on the polar phase's e33, in C/m²: from -3.88 to -1.71.", "In every method the tetragonal cell has distorted with the cell's own period, and only 29 to 46% of the Hf and Zr that could have eight bonds keep them. That can halve its permittivity.", "In r²SCAN+rVV10 the tetragonal cell would deform if it were wholly free, so its permittivity is only that of a held cell. The other methods weren't tested for that.", "The methods disagree widely on the tetragonal phase's mean static permittivity: from 35.4 to 80.5."]}, "run_times": ["one phase's search with PET-MAD, and its r²SCAN+rVV10 relaxations in our DFT code, 6 runs (96 atoms): 166 to 694 s each on 8 vCPUs (AMD EPYC).", "r²SCAN+rVV10 relaxations and responses to fields and strains, for 3 phases, in our DFT code (96 atoms): 4,309 s on 16 vCPUs (AMD EPYC).", "the phases relaxed again in r²SCAN, in our DFT code, with steps from PET-MAD (96 atoms): 431 s on 8 vCPUs (AMD EPYC).", "r²SCAN relaxations and responses to fields and strains, for 3 phases, in our DFT code (96 atoms): 2,706 s on 16 vCPUs (AMD EPYC).", "the phases relaxed again in PBEsol, in our DFT code, with steps from PET-MAD (96 atoms): 159 s on 8 vCPUs (AMD EPYC).", "PBEsol relaxations and responses to fields and strains, for 3 phases, in our DFT code (96 atoms): 1,663 s on 16 vCPUs (AMD EPYC).", "the phases relaxed again in LDA, in our DFT code, with steps from PET-MAD (96 atoms): 350 s on 8 vCPUs (AMD EPYC).", "LDA relaxations and responses to fields and strains, for 3 phases, in our DFT code (96 atoms): 1,499 s on 16 vCPUs (AMD EPYC).", "HSE06 relaxations and responses to fields and strains, for 3 phases, in our DFT code (96 atoms): 542 s on one H200."]}